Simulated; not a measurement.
{"step": "H in the O vacancy + H on a nearby anion → the vacancy + H₂, in a cell of charge +2", "site": "a vacancy of O", "place": "0.2 Å into the amorphous Al₂O₃ from interface 1, amorphous InGaZn₄O₇ under amorphous Al₂O₃", "stack": "amorphous Al₂O₃ on amorphous InGaZn₄O₇", "series": ["the reactions of one O vacancy (at O215, a vacancy of O) in a stack of amorphous Al₂O₃ on amorphous InGaZn₄O₇, by the reagent", "the step H in the O vacancy + H on a nearby anion → the vacancy + H₂, in a cell of charge +2, at the O vacancy of amorphous InGaZn₄O₇ in a stack of amorphous Al₂O₃ on amorphous InGaZn₄O₇, by its depth at interface 1, amorphous InGaZn₄O₇ under amorphous Al₂O₃"], "model": "The clean cell has 273 atoms and is 11.0 × 11.0 Å in the plane. It repeats 14 Å of amorphous InGaZn₄O₇ and 11 Å of amorphous Al₂O₃, with no vacuum. The periodic stack has 14 Å of amorphous InGaZn₄O₇ and 11 Å of amorphous Al₂O₃, with two abrupt interfaces and no hydrogen. Both glasses were melted and quenched together, with walls to keep their cations from mixing, on the learned potential NEP89, and then annealed on the learned potential PET-MAD, while a restraint kept the layers from polarising along the normal. This one was chosen from 10 that r²SCAN relaxed, by their energies, gaps, built-in fields and odd coordinations. r²SCAN aged it by keeping whichever of 490 local disturbances lowered it, and relaxed its atoms and its period at a fixed area. The disorder of so small a cell leaves a built-in field of about 0.6 V/nm in the amorphous Al₂O₃, in r²SCAN. It is one model of many possible local structures.", "method": "Plane-wave PAW DFT in our DFT code, with waves that fade out about a cutoff of 510 eV and end at 561, the one k-point (¼, ¼, ¼) and 0.01 eV of Gaussian smearing. A model of springs sketched routes for this step, with its possible partners and the sides from which they meet. A learned potential followed those, and proposed 4 routes. The meta-GGA r²SCAN took a single point at each one's top, and relaxed the ends of each, with all atoms free in a fixed lattice. It ran a climbing-image nudged elastic band of five inner images on 2 of them, and the one with about the lowest top is given, with a preference for the named bonds and for low ends. The screened hybrid HSE06 then relaxed that route's ends and band again. The values in the double range-separated hybrid HISS are single points on HSE06's structures. A charge's periodic images are removed by this study's own solution of Komsa and Pasquarello's model for layered dielectrics. A band edge is the bulk's in the same functional, lined up by the potential in its layer. Every functional's start, top and end were solved with a search for lower electronic states. This is one step at one site of one model, and another mechanism can be lower. The energies have no vibrations, tunnelling or temperature.", "known_errors": "Against 10 measured activation energies of H₂'s reaction with dangling bonds and of the H's loss, with zero-point terms, HSE06 was 0.35 eV off on average (16% of their size). That missed our marks, but beat predicting no change between like cases. The others' mean misses were: HISS 0.36 eV (17%), r²SCAN 0.39 eV (18%). At the Si and Ge of a channel, its barriers counted from H₂ in the gas were on average 0.33 eV too low (21%), and its energies to free an H atom 0.48 eV too high (18%). Some of the measured barriers count from H₂ dissolved in the oxide, which could move that first error by 0.1 eV (6%) either way. Those are all in Si, SiGe, SiC or SiO₂, and no other material's, passivant's or step's energy was checked. In 162 cases drawn at random, a wider search from another seed found a top over 0.1 eV lower in r²SCAN for 11, by up to 1.05 eV (65% of its barrier). In 124 cases, VASP's r²SCAN barrier on the same structures differed by 0.01 eV on average (0.9%).", "notes": ["The two paths differ in whether Zn38–O77, Al168–O232, Ga3–O77, Zn38–O269, O87–Al192, O101–Al146 and Zn63–O142 change, so some of the functionals' spread may come from that."], "conventions": "The reaction energy is the end's less the start's. Each is this route's own local minimum, with the reactants or the products side by side, and their lowest form can lie well under it. Atoms keep their numbers in the clean stack, but for added ones and the site's own H, which follow those, and z runs across the layers. Each near atom is given in one periodic image, so a bond may cross the cell's edge. An IAO charge is an atom's charge in our DFT code's intrinsic atomic orbitals. This thin cell's gap is wider than the bulk's, so it can hold a carrier on atoms that it would leave in a thick layer.", "bonds_in_HSE06": {"broken": ["Zn28–O219", "Zn34–H274", "Zn38–O77", "Zn52–H274", "O101–Al149", "Al144–O222", "O228–H275"], "formed": ["Ga3–O77", "Zn28–O91", "Zn38–O269", "Zn52–O219", "O87–Al192", "O101–Al146", "H274–H275"]}, "barrier_eV": {"HSE06": 1.61, "HISS": 1.83, "r²SCAN": 1.43}, "reverse_barrier_eV": {"HSE06": 0.25, "HISS": 0.32, "r²SCAN": 0.24}, "reaction_energy_eV": {"HSE06": 1.36, "HISS": 1.51, "r²SCAN": 1.19}, "agreement_of_the_functionals": {"spread_of_the_barrier": "0.40 eV, or 25% of HSE06's barrier", "all_give_the_reaction_energy_one_sign": true}, "paths": {"HSE06": {"distance_along_it_angstrom": [0.0, 0.74, 1.5, 2.26, 2.97, 3.84, 4.68], "uncorrected_energy_eV": [0.0, 0.07, 0.17, 0.63, 1.61, 1.51, 1.4], "lengths_angstrom": {"Ga3–O77": [2.56, 2.28, 2.24, 2.23, 2.21, 2.19, 2.18], "Ga4–H274": [2.97, 3.03, 3.36, 3.65, 3.85, 3.57, 3.3], "Zn28–O91": [3.21, 3.17, 3.13, 3.07, 3.04, 2.73, 2.14], "Zn28–O219": [2.01, 2.02, 2.03, 2.05, 2.07, 2.32, 2.92], "Zn34–H274": [1.64, 1.64, 1.64, 1.74, 1.99, 2.1, 2.18], "Zn38–O77": [2.2, 2.8, 3.04, 3.08, 3.1, 3.08, 3.04], "Zn38–O269": [3.24, 2.58, 2.26, 2.19, 2.15, 2.17, 2.23], "Zn52–O219": [3.25, 3.27, 3.23, 3.12, 2.81, 2.19, 2.05], "Zn52–H274": [1.68, 1.68, 1.67, 1.73, 2.01, 2.28, 2.35], "O87–Al192": [2.48, 2.38, 2.22, 2.16, 2.14, 2.12, 2.12], "O101–Al146": [2.53, 2.43, 2.26, 2.1, 2.02, 1.96, 1.95], "O101–Al149": [1.93, 1.97, 2.1, 2.22, 2.35, 2.47, 2.48], "Al144–O222": [2.25, 2.31, 2.67, 2.77, 2.77, 2.8, 2.81], "O228–H275": [0.97, 0.97, 0.96, 0.98, 1.49, 1.96, 2.28], "H274–H275": [2.95, 2.86, 2.34, 1.58, 0.86, 0.77, 0.76]}}, "r²SCAN": {"distance_along_it_angstrom": [0.0, 0.78, 1.61, 2.32, 2.86, 3.51, 4.05], "uncorrected_energy_eV": [0.0, 0.08, 0.57, 1.46, 1.39, 1.32, 1.26], "lengths_angstrom": {"Ga4–H274": [3.0, 3.34, 3.66, 3.85, 3.7, 3.43, 3.29], "Zn28–O91": [3.16, 3.12, 3.06, 3.03, 2.92, 2.51, 2.15], "Zn28–O219": [2.01, 2.02, 2.05, 2.07, 2.16, 2.5, 2.9], "Zn34–H274": [1.63, 1.63, 1.73, 1.98, 2.06, 2.13, 2.16], "Zn52–O219": [3.25, 3.18, 3.07, 2.76, 2.36, 2.12, 2.04], "Zn52–H274": [1.68, 1.67, 1.73, 2.01, 2.17, 2.28, 2.33], "Zn63–O142": [2.55, 2.54, 2.49, 2.48, 2.43, 2.32, 2.25], "O101–Al149": [2.05, 2.15, 2.24, 2.37, 2.46, 2.49, 2.5], "Al144–O222": [2.2, 2.61, 2.8, 2.8, 2.82, 2.82, 2.85], "Al168–O232": [2.1, 2.18, 2.22, 2.25, 2.33, 2.4, 2.47], "O228–H275": [0.97, 0.97, 0.98, 1.49, 1.83, 2.13, 2.3], "H274–H275": [2.89, 2.42, 1.59, 0.86, 0.78, 0.76, 0.76]}}}, "hydrogen's_vibrations_in_r²SCAN": {"moving_atoms_with_all_others_held": ["H274", "H275"], "harmonic_modes_per_cm": {"start": [551, 861, 893, 949, 1738, 3424], "top": [463, 542, 663, 1178, 1232, 2567], "end": [265, 312, 499, 661, 714, 4134]}, "note": "The top's unstable mode needs atoms that are held here, so it isn't among these, and the top's zero-point term keeps a mode too many.", "zero_point_energy_to_add_eV": {"barrier": {"H": -0.11, "D": -0.078}, "reverse_barrier": {"H": 0.004, "D": 0.003}, "reaction_energy": {"H": -0.114, "D": -0.08}}}, "rates": {"about": "Estimates as (kT/h) exp(−barrier/kT), with any zero-point term above, and with no entropy or tunnelling. They are for atoms that already lie as at that end, so the supply of a reactant isn't in them. A barrier under 0.15 eV has none, nor has a path with no top between its ends, or an end that is held or that lies over a dip. The isotope ratio is from the harmonic partition functions of the modes above. An error of 0.1 eV is a factor of 18 at 125 °C, and of 6 at 400 °C.", "forward at 125 °C": {"log10_per_second": {"HSE06": -6.1, "HISS": -8.9, "r²SCAN": -3.8}, "spread_in_decades": 5.1, "rate_over_that_with_D_for_every_moving_H": 2.2}, "forward at 400 °C": {"log10_per_second": {"HSE06": 1.9, "HISS": 0.3, "r²SCAN": 3.3}, "spread_in_decades": 3.0, "rate_over_that_with_D_for_every_moving_H": 1.5}, "reverse at 125 °C": {"log10_per_second": {"HSE06": 9.7, "HISS": 8.8, "r²SCAN": 9.8}, "spread_in_decades": 1.0, "rate_over_that_with_D_for_every_moving_H": 1.3}, "reverse at 400 °C": {"log10_per_second": {"HSE06": 11.2, "HISS": 10.7, "r²SCAN": 11.3}, "spread_in_decades": 0.6, "rate_over_that_with_D_for_every_moving_H": 1.3}}, "electrons_in_HSE06": {"gap of amorphous InGaZn₄O₇, eV": 2.47, "start": {"iao_charges": {"H274": -0.54, "H275": 0.39, "Al168": 1.33, "Ga4": 1.14, "Zn52": 1.46, "Zn34": 1.48, "O228": -0.74}}, "top": {"iao_charges": {"H274": -0.26, "H275": 0.19, "Al168": 1.34, "Ga4": 1.15, "Zn52": 1.48, "Zn34": 1.54, "O228": -0.87}}, "end": {"iao_charges": {"H274": -0.02, "H275": 0.05, "Al168": 1.34, "Ga4": 1.16, "Zn52": 1.49, "Zn34": 1.54, "O228": -0.92}}}, "ends_in_HSE06": {"start": [{"atom": "H274", "bonds_angstrom": {"Zn34": 1.636, "Zn52": 1.677}, "bond_angles_degrees": [128.6]}, {"atom": "H275", "bonds_angstrom": {"O228": 0.972}}, {"atom": "Al168", "bonds_angstrom": {"O70": 1.795, "O252": 1.829, "O228": 1.903, "O222": 1.905, "O232": 2.084}}, {"atom": "Ga4", "bonds_angstrom": {"O77": 1.812, "O248": 1.865, "O115": 1.909, "O114": 1.93}, "bond_angles_degrees": [81.2, 96.8, 103.0, 110.3, 129.1, 137.4]}, {"atom": "Zn52", "bonds_angstrom": {"H274": 1.677, "O123": 1.912, "O259": 1.977, "O118": 1.986}, "bond_angles_degrees": [98.5, 99.0, 99.3, 115.7, 118.5, 123.9]}, {"atom": "Zn34", "bonds_angstrom": {"H274": 1.636, "O203": 1.944, "O255": 2.04, "O222": 2.132}, "bond_angles_degrees": [84.6, 89.0, 89.0, 94.4, 116.6, 154.0]}, {"atom": "O228", "bonds_angstrom": {"H275": 0.972, "Al149": 1.876, "Al168": 1.903, "Al144": 1.981}, "bond_angles_degrees": [79.0, 104.4, 105.8, 110.7, 115.9, 129.2]}], "end": [{"atom": "H274", "bonds_angstrom": {"H275": 0.758}}, {"atom": "H275", "bonds_angstrom": {"H274": 0.758}}, {"atom": "Al168", "bonds_angstrom": {"O70": 1.804, "O228": 1.808, "O252": 1.84, "O222": 1.874}, "bond_angles_degrees": [86.4, 87.8, 91.0, 95.7, 153.0, 176.5]}, {"atom": "Ga4", "bonds_angstrom": {"O77": 1.815, "O248": 1.892, "O115": 1.9, "O114": 1.94}, "bond_angles_degrees": [81.0, 99.9, 106.9, 108.6, 126.5, 134.5]}, {"atom": "Zn52", "bonds_angstrom": {"O123": 1.919, "O118": 2.007, "O259": 2.018, "O219": 2.054}, "bond_angles_degrees": [96.6, 102.7, 102.8, 108.6, 114.6, 130.1]}, {"atom": "Zn34", "bonds_angstrom": {"O203": 1.947, "O222": 1.971, "O255": 1.98, "O248": 2.181}, "bond_angles_degrees": [81.2, 93.3, 97.3, 98.4, 110.1, 151.4]}, {"atom": "O228", "bonds_angstrom": {"Al168": 1.808, "Al149": 1.81, "Al144": 1.862}, "bond_angles_degrees": [84.5, 107.3, 119.5]}]}, "near_atoms_in_HSE06_angstrom": {"start": {"H275": [-0.66, 1.04, 0.57], "H274": [0.93, -1.14, -0.62], "O228": [-0.59, 0.45, 1.34], "Zn34": [-0.48, -1.96, -0.48], "Al168": [0.96, -0.37, 2.08], "O255": [-2.18, -0.83, -0.31], "O222": [-0.06, -1.92, 1.61], "O70": [1.81, 1.12, 1.57], "Zn52": [1.43, -0.14, -1.87], "Al144": [-2.05, -0.87, 1.56], "O245": [-1.66, 2.1, -0.62], "O123": [0.05, 0.85, -2.76], "Zn61": [-0.04, 2.58, -1.7], "Al146": [-2.84, 0.75, -0.83], "Al149": [-1.49, 1.16, 2.82], "O118": [2.98, 0.7, -0.97], "O101": [-2.99, 0.69, 1.7], "O216": [-1.69, -0.66, 3.31], "O232": [0.32, 0.88, 3.61], "O252": [2.61, -1.08, 2.46], "O259": [1.77, -1.51, -3.25], "O143": [-1.13, -2.16, -3.08], "O248": [0.76, -3.8, -1.46], "O257": [-1.66, 3.05, 2.02], "O203": [-1.55, -3.55, -0.19], "Al194": [1.61, 2.14, 3.14], "Zn24": [-3.26, -2.67, -0.46], "Ga4": [2.38, -3.72, -0.53], "O115": [2.94, -3.5, 1.28], "Zn38": [4.21, -0.74, -0.85], "Zn28": [0.71, 1.97, -4.28], "O77": [3.6, -2.77, -1.46], "O269": [-4.41, 1.39, -0.3], "Al185": [-0.79, -4.78, -1.12], "O87": [4.19, 2.44, 1.25], "Al192": [-4.58, 1.38, 1.47], "O219": [2.71, 1.75, -4.2], "Ga3": [3.52, -1.62, -3.75], "Zn45": [4.14, 1.5, -2.85], "O91": [-2.44, 2.39, -4.75], "O114": [2.42, 5.42, 0.0], "Al188": [3.29, -5.21, 1.56]}, "top, those over 0.1 Å from the start": {"H275": [0.0, 0.0, 0.0], "H274": [0.42, -0.4, -0.63], "O228": [-0.58, 0.28, 1.34], "Zn34": [-0.57, -2.11, -0.39], "O255": [-2.22, -0.92, -0.36], "O222": [0.25, -2.09, 1.43], "Zn52": [1.67, 0.18, -2.09], "Al144": [-2.18, -0.75, 1.49], "O245": [-1.83, 2.16, -0.74], "Zn61": [-0.14, 2.56, -1.69], "Al146": [-2.91, 0.74, -0.68], "Al149": [-1.31, 1.17, 2.77], "O118": [3.05, 0.78, -0.92], "O101": [-3.11, 0.76, 1.33], "O216": [-1.79, -0.63, 3.24], "O259": [1.75, -1.45, -3.15], "O248": [0.67, -3.62, -1.35], "O203": [-1.68, -3.69, -0.11], "Zn38": [4.74, -0.13, -0.82], "Zn28": [0.63, 2.06, -4.33], "O77": [3.54, -2.87, -1.66], "O269": [-4.69, 1.3, -0.45], "O87": [4.29, 2.36, 1.25], "Al192": [-4.79, 1.42, 1.37], "Ga3": [3.54, -1.7, -3.54], "Zn45": [4.22, 1.58, -2.98]}, "end, those over 0.1 Å from the start": {"H275": [0.43, -0.26, -0.58], "H274": [1.0, -0.71, -0.8], "O228": [-0.58, 0.28, 1.39], "Zn34": [-0.59, -2.14, -0.38], "Al168": [0.99, -0.46, 1.9], "O255": [-2.15, -0.92, -0.37], "O222": [0.3, -2.12, 1.38], "Zn52": [1.87, 0.53, -2.59], "Al144": [-2.14, -0.73, 1.5], "O245": [-1.82, 2.17, -0.74], "O123": [0.02, 0.94, -2.84], "Al146": [-2.89, 0.73, -0.65], "Al149": [-1.25, 1.16, 2.82], "O118": [3.07, 0.85, -1.01], "O101": [-3.14, 0.73, 1.28], "O216": [-1.8, -0.63, 3.26], "O232": [0.36, 0.95, 3.71], "O259": [1.77, -1.39, -3.2], "O248": [0.68, -3.62, -1.36], "O203": [-1.69, -3.73, -0.08], "Zn38": [4.68, -0.16, -0.82], "Zn28": [-0.08, 2.09, -4.48], "O77": [3.54, -2.85, -1.66], "O269": [-4.68, 1.32, -0.5], "O87": [4.3, 2.38, 1.22], "Al192": [-4.8, 1.43, 1.33], "O219": [2.78, 1.63, -4.07], "Ga3": [3.56, -1.72, -3.52], "Zn45": [4.42, 1.59, -2.97], "O91": [-2.19, 2.35, -4.71]}}, "other_routes_in_r²SCAN": ["Its top lies 0.01 eV over the given one's."], "in_a_second_code_eV": {"about": "r²SCAN single points on the same structures, over the start and uncorrected.", "VASP 6.6.1": {"top": 1.49, "end": 1.3}, "our DFT code": {"top": 1.46, "end": 1.26}}, "run_times": ["r²SCAN relaxation in our DFT code (273 atoms): 41 s on 16 vCPUs (AMD EPYC).", "r²SCAN single point with a search for lower states in our DFT code, 4 runs (273 to 274 atoms): 156 to 263 s each on 16 vCPUs (AMD EPYC).", "searches for saddles and their ends with a learned potential, and not DFT (274 atoms): 48 s on one shared H100.", "r²SCAN single point in our DFT code, 4 runs (274 atoms): 63 to 81 s each on 16 vCPUs (AMD EPYC).", "r²SCAN relaxation of a reaction's end in our DFT code, 8 runs (274 atoms): 163 to 286 s each on 16 vCPUs (AMD EPYC).", "r²SCAN elastic band in our DFT code, 2 runs (274 atoms): 972 to 1,389 s each on 16 vCPUs (AMD EPYC).", "HSE06 relaxation in our DFT code (273 atoms): 400 s on 16 vCPUs (AMD EPYC).", "HSE06 single point with a search for lower states in our DFT code (273 atoms): 607 s on 32 vCPUs (AMD EPYC).", "HSE06 relaxation of a reaction's end in our DFT code, 2 runs (274 atoms): 24 to 25 s each on one H100.", "HSE06 elastic band in our DFT code (274 atoms): 106 s on one H200.", "HSE06 single point with a search for lower states in our DFT code, 2 runs (274 atoms): 37 to 42 s each on one H200.", "HSE06 single point with a search for lower states in our DFT code (274 atoms): 40 s on one H100.", "HISS single point with a search for lower states in our DFT code, 2 runs (274 atoms): 62 to 66 s each on one H200.", "HISS single point with a search for lower states in our DFT code (273 atoms): 625 s on 32 vCPUs (AMD EPYC).", "HISS single point with a search for lower states in our DFT code (274 atoms): 64 s on one H100.", "r²SCAN displacements of hydrogen in our DFT code, 3 runs (274 atoms): 425 to 490 s each on 16 vCPUs (AMD EPYC)."]}